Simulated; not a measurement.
{"formula": "Ca5MgTe6", "space_group": "C2/m", "property": "point defect", "of": {"defect": "Li on Mg's site"}, "method": {"name": "HSE06 supercell at one k-point, with the atoms held where r²SCAN+rVV10 left them after a search in PBEsol, and corrected for its size", "program": "VASP 6.6.1, with our DFT code for the band gap and the permittivities, and pydefect 0.10.1 for the correction"}, "notes": ["Charges from +1 to −1 were calculated, in a supercell of 48 atoms whose images lie 11.8 Å apart. There, at one mean-value k-point, away from Γ, VASP relaxed nine defect structures with PBEsol, and then, with r²SCAN+rVV10, the best at each charge that the defect held. A relaxation stops, often at its first step in the second functional, once it is predicted to gain under 4 meV more in the first or 8 meV in the second, and that gain is counted. One that runs out of steps may have up to 50 meV left. The size correction (after Kumagai and Oba) uses a static permittivity of 13.2 to 13.5 by axis.", "Only the nearest neighbours are listed, so longer bonds may be left out.", "A shallow level's depth isn't the hybrid's own, since the model takes its mass and permittivity from the study in r²SCAN.", "The remaining notes are on the crystal's structure and ground state.", "The gap in r²SCAN+rVV10 is typically 20 to 30% too narrow, by our tests.", "With spin–orbit coupling a gap in r²SCAN+rVV10 is usually too narrow, so it needn't be nearer the real one than the gap without."], "caution": "Some of these results are doubtful; see the notes after them.", "values": {"host_band_gap_eV": 2.37, "stable_charges": [0, -1], "transition_levels": [{"charges": "0/-1", "above_valence_band_eV": 0.04, "below_conduction_band_eV": 2.34, "kind": "shallow acceptor"}]}, "structure": {"cell": {"a": 7.693, "b": 13.328, "c": 7.691, "beta": 109.49}, "sites": [["Ca", "2a", 0, 0, 0], ["Ca", "4g", 0, 0.3307, 0], ["Ca", "4h", 0, 0.166, 0.5], ["Mg", "2d", 0, 0.5, 0.5], ["Te", "4i", 0.2592, 0, 0.7438], ["Te", "8j", 0.2425, 0.3384, 0.7435]], "relaxed_in": "r²SCAN+rVV10", "starting_structure": "a calculated one from the Alexandria database"}, "ground_state": {"method": "r²SCAN+rVV10", "program": "our DFT code", "energy_above_hull_meV_per_atom": 21, "magnetic_order": "none"}, "repeats": [{"of": "the study of a defect in HSE06", "report": ["Our DFT code repeated one HSE06 run for each charge that counts, on the structure that was picked from VASP's runs, with its own PAW files. Counting from the valence-band top, it has (0/−1) shallow, about 0.036 eV from the valence-band top by a hydrogen-like model (shallow, about 0.036 eV from the valence-band top by a hydrogen-like model). VASP's values are in brackets. Any hydrogen-like estimate comes from our DFT code's own mass. The gap, the step from the supercell's k-point to the true valence-band top and the permittivity weren't repeated. Our DFT code's orbitals weren't examined, so VASP's runs decide which states count. A shallow level is a hydrogen-like estimate, and the search for a deeper state wasn't repeated.", "VASP finds no donor level, and the states that our DFT code repeated give none.", "The repeat doesn't remove any doubt that the notes give."], "run_times": {"this_calculation": ["Our DFT code, HSE06 single point, 2 runs (48 atoms, 1 k-point): 47 s (charged cell) and 3.3 min on 16 vCPUs.", "pydefect, finite-size charge corrections: 2 s on 4 vCPUs (Intel Xeon).", "Our DFT code, r²SCAN+rVV10 single point with band energies (12 atoms, 4×4×4 k-mesh, bands at 26 k-points): 16 s on 16 vCPUs (Intel Xeon).", "Together these used 70 vCPU-minutes."]}}], "notes_on_the_results": {"notes": ["VASP then ran HSE06 on two of the defect's structures and on the perfect cell, with the atoms held. Those are the states that were stable in r²SCAN or might become so, and the hybrid hasn't tested any other charge. The valence-band top is the perfect cell's highest level, moved by r²SCAN's step from its k-point to the true top, and the gap of 2.4 eV is HSE06's by our DFT code. These values leave out spin–orbit coupling, which narrows the ground state's gap by 0.27 eV.", "As the Fermi level rises through the gap, the defect's charge goes from 0 to −1. (0/−1) is shallow: no deeper state of its hole was found, and a hydrogen-like model with a calculated band mass of 0.48 free-electron masses binds it by roughly 0.036 eV. No positive state was found to be stable in the gap.", "Counting from the valence-band top, the study from r²SCAN+rVV10's energies, in the same gap, has (0/−1) shallow, about 0.036 eV from the valence-band top by a hydrogen-like model.", "At a charge of −1, it has 6 Te at 3.11 to 3.14 Å, where Mg had 6 Te at 3.05 Å.", "In HSE06 some of the charge is in a band at a charge of 0, so that state is left out.", "These further numbers aren't settled. A state at a charge of 0 isn't counted, since some of the charge is in a band. If it is counted, then by HSE06's own states, at 0 and −1, (0/−1) lies 0.01 eV inside the valence band. The energy of so spread a hole depends on the cell. At its one k-point, the perfect crystal's highest filled level lies 0.22 eV below the valence-band top, and the hole gains up to 0.09 eV by exchange with itself."], "on_the_method": {"known_error": "Only two deep acceptors' levels were checked, which were 0.06 and 0.13 eV deeper than measured."}}, "run_times": {"this_property": ["Our DFT code, r²SCAN single point, 2 runs (12 atoms): 12 s (3×3×3 k-mesh) and 20 s (5×5×5 k-mesh) on 4 vCPUs (AMD EPYC).", "Our DFT code, r²SCAN single point with band energies (12 atoms, 3×3×3 k-mesh, bands at 73 k-points): 13 s on 16 vCPUs (AMD EPYC).", "Our DFT code, r²SCAN single point with band energies, 2 runs (12 atoms, 3×3×3 k-mesh): 17 s (bands at 23 k-points) and 18 s (bands at 32 k-points) on 4 vCPUs (AMD EPYC).", "Our DFT code, HSE06 single point with band energies, 2 runs (12 atoms, 3×3×3 k-mesh): 82 s (bands at 1 k-point) and 2.7 min (bands at 3 k-points) on 16 vCPUs (AMD EPYC).", "Our DFT code, r²SCAN single point with band energies (12 atoms, 4×4×4 k-mesh, bands at 4 k-points): 11 s on 4 vCPUs (AMD EPYC).", "Our DFT code, r²SCAN DFPT Γ-point phonons, permittivity and Born charges with their ground state (12 atoms, 36 k-points, further k-points of its own for the field's response): 73 s on 16 vCPUs (AMD EPYC).", "pydefect, finite-size charge corrections, 12 runs: 2 to 3 s each on 4 vCPUs, summing to 27 s.", "Its runs, timed or not, include those on the perfect crystal, and the semilocal search for the defect's structures."]}}